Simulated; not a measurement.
{"formula": "YZr2N3", "space_group": "I4/mmm", "property": "surface energy and work function", "of": {"face": "(1 0 1)", "terminations": ["Y, with N at 0.55 Å beneath it as cut", "N, with Zr at 0.52 Å, N at 1.06 Å and Zr at 1.60 Å beneath it as cut"]}, "method": {"name": "r²SCAN on a slab", "program": "dft", "known_error": "In our r²SCAN tests, work functions were 0.2 eV too low on average and up to 0.7 (37 faces of 16 crystals), and five elements' mean surface energies within 21% of measurement; compounds' are untested."}, "notes": ["Those differ slightly, which adds to the error of any difference between the runs, and can by itself fail a check.", "The surface stress is rough: in our test on one face of a metal, it went from 0.8 to 1.9 N/m with the mesh and the thickness.", "The slab's two sides differ, so its energy and stress are their means, and any pair of numbers is in the order of the terminations.", "The slab is bare and stoichiometric. A learned potential (PET-OMat) chose its cut and starting positions, from which r²SCAN relaxed it, with its middle held. A reconstruction may have been missed, and no other thickness was tried."], "structure": {"cell": {"a": 3.313, "c": 13.997}, "sites": [["Y", "2a", 0, 0, 0], ["Zr", "4e", 0, 0, 0.332], ["N", "2b", 0, 0, 0.5], ["N", "4e", 0, 0, 0.1712]], "relaxed_in": "r²SCAN", "starting_structure": "a calculated one from the Alexandria database", "slab": {"atoms": 30, "thickness_A": 16.1, "surface_cell": {"a": 3.31, "b": 7.38, "gamma": 103.0}}}, "values": {"mean_surface_energy_J_per_m2": 2.49, "work_function_eV": [3.22, 3.41], "mean_tensile_surface_stress_averaged_over_directions_N_per_m": 0.9, "outer_atoms_move_out_from_slab_middle_A": [{"Y": 0.0}, {"N": -0.25}]}, "ground_state": {"method": "r²SCAN", "program": "dft", "energy_above_hull_meV_per_atom": 46, "magnetic_order": "none"}, "notes_on_the_results": {"notes": ["The cut breaks 16.8 Y–Zr (3.32 Å), 16.8 Zr–N (2.34 Å), 16.8 Zr–Zr (3.28 to 3.31 Å), 12.6 Y–N (2.34 to 2.40 Å) and 4.2 Y–Y (3.31 Å) bonds per nm², for the two new faces together.", "Another cut of this face gives 2.3 J/m².", "Another cut of this face gives 2.35 J/m²."]}, "run_times": {"this_property": ["The learned potential PET-OMat, first guess at the structure, which DFT may not use (6 atoms): 9 s on 4 vCPUs (AMD EPYC).", "The learned potential PET-OMat, screening and relaxations of candidate slabs, 3 runs (at most 112 atoms): from 24 s (1 face) to 1.7 min (13 faces) on 16 vCPUs, summing to 2.9 min.", "r²SCAN relaxation in a fixed cell (12 atoms, 121 k-points, cell with vacuum, 6 steps): 32 s on 16 vCPUs (AMD EPYC).", "r²SCAN single point (12 atoms, 289 k-points, cell with vacuum): 40 s on 4 vCPUs (Intel Xeon 6975P-C).", "r²SCAN single point, 2 runs (6 atoms): 17 s (2,890 k-points) and 28 s (4,032 k-points) on 4 vCPUs (AMD EPYC).", "r²SCAN relaxation in a fixed cell, 4 runs (cell with vacuum): from 31 s (30 atoms, 64 k-points, 7 steps) to 96 s (60 atoms, 30 k-points, 6 steps) on 16 vCPUs (AMD EPYC), summing to 4.5 min.", "r²SCAN single point, 6 runs: from 19 s (12 atoms, 1,428 k-points) to 99 s (60 atoms, 72 k-points, cell with vacuum) on 16 vCPUs, summing to 5.3 min.", "r²SCAN single point (6 atoms, 2,856 k-points): 85 s on 4 vCPUs (Intel Xeon).", "Together these used 3.7 vCPU-hours.", "These runs were for 5 cuts of its faces together."]}}